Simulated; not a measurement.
{"material": "amorphous Si₂₁Te₇₉", "family": "selector and phase-change alloys", "design": {"base": "Te", "second": "Si", "second_percent": 21, "third": null, "third_percent": 0, "fourth": null, "fourth_percent": 0}, "nominal_atomic_percent": {"Si": 21.0, "Te": 79.0}, "method": "One cell of this glass, which learned potentials quenched from the melt and DFT then relaxed. One cell's values scatter about the glass's. The melts were cooled under a load, which was chosen to bring six trial glasses near their measured densities. So fast a quench leaves more disorder than a real glass has, and the composition may really crystallise or unmix. VASP then calculated the cells in r²SCAN+rVV10 at one k-point, without spin. A cell counts as relaxed if no force is over 0.15 eV/Å. A learned potential proposes how the ions follow a strain or a field, and directions in which it slides are pinned. That can leave one cell's modulus a fifth too high. The moduli are Voigt's averages, an upper bound. Neighbours are counted within 0.4 Å of the sum of their covalent radii but not across four-membered rings, and their means are over the atoms. The mean bond length averages each kind of bond's median. The formation energy is from the elements' crystals and molecules, whose runs had their own cutoff and k-meshes, with no correction. The electrons' responses are plain r²SCAN's. The spectrum is of independent electrons on a finer mesh, with the empty bands raised by HSE06's shift. Tauc's line is fitted where α is 100,000 to 400,000 per cm. The index is at 1550 nm, from that spectrum alone. The index leaves out the defects' absorption, below the Tauc gap or under 0.25 eV in r²SCAN. A nearly gapless cell's index can be a fifth from the others'.", "check_against_measurements": {"summary": "Against measurements on chalcogenide films and glasses, this method's mean error, and its root-mean-square error in a change, were: density 3% low and 4% (32 cases, and 1 with no value); Young's modulus 14% low and 20% (32 cases); index 7% high and 11% (18 cases); dielectric constant κ 4% high and 24% (8 cases, and 2 with no value); Tauc gap 22% low and 29% (27 cases). Over amorphous materials of all sorts, they were 1% high and 2% for 50 bond lengths, and 1% high and 13% for 53 coordination numbers. Between like materials the Tauc gap did no better than predicting no change. There were too few cases to judge dielectric constant κ. No formation energy or thermal conductivity was compared.", "properties": {"density": {"bar": "met", "least_change_taken_as_resolved": "10%"}, "Young's modulus": {"bar": "missed, with an error in a change of 20%, against a bar of 13% and 44% for predicting no change", "least_change_taken_as_resolved": "22%"}, "refractive index": {"bar": "missed, with an error in a change of 11%, against a bar of 3.5% and 22% for predicting no change", "least_change_taken_as_resolved": "13%"}, "mean bond length": {"bar": "missed, with an error in a change of 2.7% among films, against a bar of 2% and 22% for predicting no change", "least_change_taken_as_resolved": "4%"}, "mean coordination number": {"bar": "missed, with an error in a change of 13% (15% among films), against a bar of 10% and 69% for predicting no change", "least_change_taken_as_resolved": "17%"}}, "failed": {"Tauc gap, between like materials": "an error in a change of 29%, against a bar of 9% and 24% for predicting no change"}}, "atoms_in_the_cell": {"Si": 21, "Te": 79}, "density_g_per_cm3": 4.932, "youngs_modulus_gpa": 17.72, "mean_coordination": 2.56, "mean_bond_length_angstrom": 2.648, "formation_energy_ev_per_atom": 0.05, "refractive_index": 3.688, "tauc_gap_ev": 0.865, "bulk_modulus_gpa": 14.382, "shear_modulus_gpa": 6.843, "hse06_gap_between_levels_at_gamma_ev": 0.891, "failures": ["It gave no response to a field. The electrons didn't reach self-consistency."], "structure_from_the_learned_potential": {"cubic_cell_side_angstrom": 15.133, "positions_angstrom": {"Si": [[12.526, 12.878, 8.654], [11.248, 3.165, 12.732], [14.726, 11.147, 0.72], [14.539, 6.4, 11.473], [10.383, 2.764, 1.23], [8.882, 7.977, 5.378], [8.722, 3.302, 10.093], [14.091, 6.558, 7.863], [2.904, 6.047, 12.988], [7.094, 6.526, 8.484], [12.257, 8.236, 5.264], [14.496, 13.504, 9.749], [8.324, 15.048, 4.563], [5.179, 11.359, 7.82], [11.885, 5.947, 4.897], [11.638, 14.06, 5.803], [2.793, 12.374, 10.405], [7.503, 12.549, 13.974], [5.77, 2.986, 7.854], [5.159, 9.78, 9.557], [11.252, 12.048, 14.241]], "Te": [[8.071, 3.102, 2.184], [5.96, 12.294, 2.776], [5.098, 5.075, 9.092], [3.309, 8.43, 8.513], [10.575, 8.81, 7.067], [15.019, 10.344, 3.072], [11.229, 13.376, 11.965], [2.317, 1.003, 10.118], [10.813, 14.656, 8.092], [14.282, 9.386, 14.081], [6.827, 3.459, 5.573], [7.263, 1.435, 9.167], [11.02, 2.248, 10.405], [13.668, 3.207, 13.419], [7.204, 14.458, 12.389], [1.556, 7.698, 11.624], [1.231, 5.696, 4.15], [5.331, 12.059, 0.018], [5.133, 6.859, 12.225], [11.867, 9.534, 3.14], [9.433, 5.679, 4.521], [7.758, 12.81, 10.204], [4.897, 2.413, 12.063], [7.224, 0.428, 2.275], [2.805, 9.176, 2.667], [14.579, 8.441, 6.217], [1.147, 2.969, 3.857], [2.339, 9.11, 15.013], [13.089, 4.806, 3.011], [3.542, 2.073, 7.111], [11.884, 0.984, 2.152], [7.395, 8.559, 9.984], [4.792, 1.505, 4.633], [8.172, 10.675, 12.429], [5.034, 1.296, 14.589], [10.156, 1.419, 14.228], [3.293, 12.144, 3.603], [7.802, 4.138, 12.283], [11.154, 5.153, 1.025], [6.943, 5.357, 0.453], [10.208, 5.449, 12.836], [8.924, 9.465, 3.359], [13.006, 7.641, 9.917], [1.455, 2.907, 1.117], [12.957, 12.927, 0.738], [0.345, 14.638, 3.153], [11.466, 9.612, 13.731], [5.358, 5.929, 3.156], [5.717, 8.658, 2.83], [2.405, 6.304, 0.304], [8.415, 8.698, 14.584], [13.318, 12.241, 6.322], [2.406, 3.717, 12.109], [6.557, 7.764, 6.324], [2.416, 14.515, 5.017], [3.488, 10.175, 6.271], [4.361, 3.639, 0.767], [0.68, 11.333, 9.507], [12.449, 1.194, 4.923], [9.383, 2.008, 5.572], [14.169, 13.976, 12.218], [7.505, 11.697, 6.934], [9.243, 5.21, 8.489], [2.105, 14.171, 12.145], [5.751, 7.904, 14.802], [9.892, 13.103, 4.291], [12.686, 4.685, 6.917], [11.627, 11.148, 10.279], [9.335, 12.835, 0.544], [13.696, 6.004, 13.821], [1.681, 15.031, 0.822], [1.714, 12.171, 14.938], [14.765, 4.105, 10.427], [1.101, 5.37, 8.375], [6.363, 14.166, 5.935], [3.642, 6.047, 5.422], [4.139, 13.559, 8.604], [0.122, 0.399, 8.472], [4.238, 10.775, 11.722]]}}, "structure_relaxed_by_dft": {"cubic_cell_side_angstrom": 15.316, "positions_angstrom": {"Si": [[12.649, 12.989, 8.8], [11.336, 3.195, 12.88], [15.071, 11.52, 0.736], [14.753, 6.46, 11.552], [10.495, 2.785, 1.262], [8.96, 7.996, 5.399], [8.754, 3.41, 10.234], [14.216, 6.657, 7.916], [3.021, 6.195, 13.015], [7.187, 6.647, 8.489], [12.279, 8.216, 5.349], [14.629, 13.632, 9.899], [8.315, 15.115, 4.57], [5.324, 11.566, 8.063], [11.958, 5.918, 5.032], [11.685, 14.194, 5.914], [2.869, 12.537, 10.591], [7.663, 12.584, 14.21], [5.829, 3.004, 7.89], [5.301, 9.928, 9.742], [11.454, 12.177, 14.503]], "Te": [[8.164, 2.999, 2.19], [6.105, 12.649, 2.873], [5.156, 5.188, 9.0], [3.43, 8.621, 8.633], [10.59, 8.905, 7.103], [0.245, 11.041, 3.195], [11.324, 13.449, 12.136], [2.254, 0.995, 10.268], [10.878, 14.732, 8.227], [14.568, 9.58, 14.481], [6.795, 3.291, 5.533], [7.306, 1.519, 9.317], [11.005, 2.236, 10.563], [13.801, 3.255, 13.464], [7.308, 14.63, 12.766], [1.551, 7.838, 11.75], [1.2, 5.844, 4.199], [5.589, 11.912, 0.174], [5.263, 6.91, 12.189], [11.842, 9.264, 3.087], [9.511, 5.68, 4.595], [7.96, 13.152, 10.509], [4.906, 2.545, 12.229], [7.147, 0.28, 2.315], [2.992, 9.337, 2.46], [14.615, 8.535, 6.233], [0.993, 3.103, 3.992], [2.37, 9.408, 14.964], [13.164, 4.808, 3.111], [3.573, 2.041, 7.213], [12.02, 1.026, 2.22], [7.525, 8.633, 10.073], [4.6, 1.28, 4.698], [8.391, 10.82, 12.542], [4.924, 1.441, 14.778], [10.293, 1.45, 14.411], [3.117, 12.118, 3.361], [7.909, 4.227, 12.484], [11.334, 5.179, 1.074], [7.124, 5.311, 0.464], [10.337, 5.5, 12.962], [9.038, 9.487, 3.346], [13.18, 7.727, 10.013], [1.559, 3.008, 1.296], [13.14, 13.135, 0.809], [0.329, 15.072, 3.204], [11.721, 9.734, 14.107], [5.391, 6.028, 3.175], [5.802, 8.716, 2.638], [2.845, 6.637, 0.178], [8.62, 8.72, 14.585], [13.362, 12.355, 6.437], [2.457, 3.833, 12.229], [6.632, 7.886, 6.32], [2.346, 14.535, 5.032], [3.696, 10.377, 6.437], [4.471, 3.788, 0.921], [0.735, 11.513, 9.693], [12.448, 1.152, 5.033], [9.348, 1.888, 5.631], [14.2, 14.09, 12.368], [7.646, 11.912, 7.134], [9.322, 5.279, 8.592], [2.093, 14.371, 12.276], [5.963, 7.805, 14.802], [9.975, 13.213, 4.369], [12.865, 4.696, 7.031], [11.789, 11.245, 10.461], [9.491, 12.88, 0.605], [13.947, 6.002, 13.911], [1.835, 0.133, 0.923], [1.824, 12.509, 15.05], [14.94, 4.197, 10.421], [1.082, 5.516, 8.414], [6.368, 14.186, 5.977], [3.647, 6.199, 5.386], [4.251, 13.757, 8.836], [0.05, 0.346, 8.624], [4.339, 10.913, 11.895]]}}, "run_times": ["melt and quench on a learned NEP in LAMMPS, and an anneal on PET-MAD-S 1.6, 6 runs (100 atoms): 992 to 1,423 s each on 4 vCPUs (AMD EPYC, Intel Xeon).", "r²SCAN+rVV10 relaxation in VASP, 6 runs (100 atoms): 396 to 2,559 s each on 16 vCPUs (AMD EPYC, Intel Xeon).", "r²SCAN response to a field in VASP, 2 runs (100 atoms): 2,568 to 2,966 s each on 16 vCPUs (AMD EPYC, Intel Xeon).", "r²SCAN+rVV10 force constants in VASP, 2 runs (100 atoms): 705 to 1,020 s each on 16 vCPUs (AMD EPYC, Intel Xeon).", "r²SCAN+rVV10 elastic constants in VASP, 6 runs (100 atoms): 931 to 1,253 s each on 16 vCPUs (AMD EPYC, Intel Xeon).", "HSE06 levels in VASP, 4 runs (100 atoms): 154 to 208 s each on 16 vCPUs (AMD EPYC).", "r²SCAN optical spectrum in VASP, 4 runs (100 atoms): 598 to 1,017 s each on 16 vCPUs (AMD EPYC, Intel Xeon).", "r²SCAN response to a field in VASP, with no result, 2 runs: 98 to 6,833 s each on 16 vCPUs (AMD EPYC)."]}